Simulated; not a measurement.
{"formula": "WO3", "space_group": "P-1", "property": "point defect", "of": {"defect": "Mo on W's site", "site": ["W", "2i", 0.257, 0.0267, 0.7815]}, "method": {"name": "HSE06 supercell at one k-point, with the atoms held where r²SCAN left them after a search in PBEsol, and corrected for its size", "program": "VASP 6.6.1, with our DFT code for the band gap and the permittivities, and pydefect 0.10.1 for the correction", "known_error": "This sort of defect wasn't checked systematically, but donors' levels deeper than 0.1 eV were 0.3 eV from measured ones on average, and anion vacancies' 0.5 eV."}, "notes": ["Where Mo has a partly filled d or f shell, its levels are less sure, since its structures and spins are r²SCAN's, and a hybrid too can misplace such a shell.", "An electron that might trap itself beside it wasn't sought. Only the nearest neighbours are listed, so longer bonds may be left out.", "In such a compound of W, HSE06's gap may be too wide as well as too narrow, and the levels' depths err with it.", "The remaining notes are on the crystal's structure and ground state.", "The gap in r²SCAN is typically 20 to 30% too narrow, by our tests."], "caution": "Some of these results are doubtful; see the notes after them.", "structure": {"cell": {"a": 7.361, "b": 7.525, "c": 7.734, "alpha": 89.02, "beta": 89.31, "gamma": 89.33}, "sites": [["W", "2i", 0.2429, 0.022, 0.284], ["W", "2i", 0.2488, 0.5244, 0.2167], ["W", "2i", 0.2514, 0.5292, 0.7192], ["W", "2i", 0.257, 0.0267, 0.7815], ["O", "2i", -0.0001, 0.9667, 0.2828], ["O", "2i", 0.0019, 0.4663, 0.7805], ["O", "2i", 0.2178, 0.5351, 0.4947], ["O", "2i", 0.2154, 0.0342, 1.0052], ["O", "2i", 0.2169, 0.2586, 0.276], ["O", "2i", 0.214, 0.7588, 0.7693], ["O", "2i", 0.2855, 0.7589, 0.2246], ["O", "2i", 0.2835, 0.2585, 0.731], ["O", "2i", 0.2823, 0.488, 0.9947], ["O", "2i", 0.2843, 0.9871, 0.5054], ["O", "2i", 0.4979, 0.4655, 0.282], ["O", "2i", 0.4996, 0.0331, 0.2153]], "relaxed_in": "r²SCAN", "starting_structure": "a measured one from the Crystallography Open Database"}, "values": {"host_band_gap_eV": 2.97, "stable_charges": null, "transition_levels": [{"charges": "+3/0", "above_valence_band_eV": null, "below_conduction_band_eV": null}]}, "ground_state": {"method": "r²SCAN", "program": "our DFT code", "energy_above_hull_meV_per_atom": 0, "magnetic_order": "none"}, "notes_on_the_results": {"notes": ["Charges from +4 to −2 were calculated, in a supercell of 64 atoms whose images lie 10.5 Å apart. There, at one mean-value k-point, away from Γ, VASP relaxed 22 defect structures with PBEsol, and then, with r²SCAN, the best at each charge that the defect held. A relaxation stops, often at its first step in the second functional, once it is predicted to gain under 4 meV more in the first or 8 meV in the second, and that gain is counted. One that runs out of steps may have up to 50 meV left. The size correction (after Kumagai and Oba) uses a static permittivity of 11 to 79 by axis. Of three sites it is on the one that is lowest at a charge of 0, by 0.01 and 0.02 eV in PBEsol. Its other charges were started only there, and on another site its levels may differ. Of the four sites that W has, only three were calculated.", "VASP then ran HSE06 on six of the defect's structures and on the perfect cell, with the atoms held. Those are the states that were stable in r²SCAN or might become so, and the hybrid hasn't tested any other charge. The valence-band top is the perfect cell's highest level, moved by r²SCAN's step from its k-point to the true top, and the gap of 3.0 eV is HSE06's by our DFT code. These values leave out spin–orbit coupling, which narrows the ground state's gap by 0.05 eV.", "The study in r²SCAN has these doubts. The closed shell at a charge of +2 came out unstable beside a stable open one, from whose structure it wasn't started. So a lower form or spin of it may have been missed, and its energy and levels aren't settled. The hybrid ran only on its structures, so a level beside a charge of +2 isn't settled here either.", "As the Fermi level rises through the gap, the defect's charge seems to go from +3 to 0. (+3/0) isn't settled, and came out 0.91 eV above the valence-band top and 2.06 eV below the conduction-band bottom. It takes more than one electron at once (negative U), and there the charge +2 lies 0.38 eV higher and +1 lies 0.51 eV higher. No negative state was found to be stable in the gap (though the crossing (0/−1) lies only 0.05 eV inside the conduction band).", "Counting from the valence-band top, the study from r²SCAN's energies, in the same gap, has (+3/0) at 0.80 eV. Not all of that study's levels are settled.", "At a charge of 0, it has 5 O at 1.73 to 2.08 Å, where W had 5 O at 1.76 to 2.05 Å. At a charge of +3, with one unpaired electron and 89% of the atoms' spin on two O, it has 5 O at 1.75 to 2.06 Å, where W had 5 O at 1.76 to 2.05 Å (of which 1 O is now 2.22 Å away), and lies 0.7 Å off the site, and one O atom has moved 1.4 Å off its site.", "At a charge of +3, HSE06 leaves a force of 1.1 eV/Å, net of any in the perfect cell, on an atom, so that state might gain up to some tenths of an eV by relaxing."]}, "run_times": {"this_property": ["Our DFT code, r²SCAN single point (32 atoms, 3×3×3 k-mesh): 17 s on 4 vCPUs (Intel Xeon 6975P-C).", "Our DFT code, HSE06 single point (32 atoms, 3×3×3 k-mesh): 2.1 min on 32 vCPUs (AMD EPYC).", "Our DFT code, r²SCAN single point with band energies (32 atoms, 48 k-points, bands at 4 k-points): 31 s on 16 vCPUs (Intel Xeon).", "Our DFT code, r²SCAN DFPT Γ-point phonons, permittivity and Born charges with their ground state (32 atoms, 36 k-points, further k-points of its own for the field's response): 4.0 min on 16 vCPUs (AMD EPYC).", "pydefect, finite-size charge corrections, 35 runs: 2 to 4 s each on 4 vCPUs, summing to 78 s.", "Its runs, timed or not, include those on the perfect crystal, and the semilocal search for the defect's structures."]}}